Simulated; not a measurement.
{"film": "CoSi2", "face": "CoSi₂(110)", "precursor": "Co(CO)3(NO)", "co_reactants": ["Si3H8"], "about": "A calculated cycle of thermal atomic layer deposition (ALD), in growth on one face of the film itself, so it says nothing of nucleation on another material. Its values are calculated, and use a measurement only where they say so. The precursor and the process may never have been tried, and volatility wasn't calculated. * marks an adsorbed species, (g) a gas and (s) a solid. Formulas show which atoms are joined, and no multiple bonds.", "caveat": "In rev-vdW-DF2's tests of this slab with Cl, CO and an adatom, a finer k-mesh than the energies' moved an energy of adsorption by up to 0.03 eV (1.8%), a wider cell (where the site was the same) by 0.02 eV (1.3%), and more held layers by 0.03 eV (1.8%), where the percentages are of those energies' mean size.", "series": ["Thermal ALD on CoSi₂(110) with Si3H8, in which the metal's precursor changes", "Thermal ALD on CoSi₂(110) from Co(CO)3(NO), in which the co-reactant changes", "Thermal ALD from Co(CO)3(NO) and Si3H8, in which the film or its face changes"], "conditions": "Co(CO)3(NO) at 10 Pa for 2 s, then Si3H8 at 100 Pa for 10 s, each followed by 5 s in vacuum.", "method": {"slab": "The slab was cut from the crystal at rev-vdW-DF2's lattice (a = 5.349 Å), and is 7.6 Å thick, with its lowest 60% of atoms held and Co and Si outermost. In rev-vdW-DF2 its surface energy is 16% above that of the lowest face that was tried, (111), at chemical potentials midway between those of the film's equilibria with its two neighbouring solids.", "dft": "Plane-wave PAW DFT in our DFT code. Each adsorbed fragment and each step was calculated alone on a slab about 11 to 14 Å wide. Learned potentials proposed poses and paths, and rev-vdW-DF2 gave the structures and the adsorbates' harmonic vibrations. r²SCAN+rVV10, optB88-vdW and RPBE are single points on those. optB88-vdW is close kin to rev-vdW-DF2, so their agreement shows little. RPBE has no dispersion, and can leave a molecule unbound on those structures, which acts as a false barrier to its landing, so its kinetics means little for bulky precursors.", "network": "The steps were listed by rule: the loss of each ligand, the scissions of small fragments, chosen transfers of H and of ligands, and the ways to volatile products. A step outside that list may be faster. A metal complex or silane that any of our cycles doses is taken only in the pose in which it lands, even where a step makes it on the face. Some have a form that is lower by 0.2 to about 2 eV, so such a step can be far too slow. No step here joins C* to C2*, which can matter. ", "rates": "Harmonic transition-state theory, on the adsorbates' own modes less a saddle's lowest, with those under 50 cm⁻¹ raised to that, and ideal gases with their full entropy. There's no tunnelling, and equivalent paths count once. Diffusion and a molecule's landing in its adsorbed state are assumed to have no barrier. An atom joins or leaves a solid, with no barrier, as a bare adatom. On a flat face a lone one usually lies well above the solid, so the last ligand may leave more easily at a real step or island. A metal atom can also do so with one of the face's O, as at a kink, and in a further run with one halogen. Either can give etching, which may or may not be real. Where DFT's layers of a compound film's own elements, or of Al or Zn, gather into islands, atoms also pass straight between those and the solids, which can speed etching as well as growth, though a step's values are a lone adatom's. Other atoms first have to leave theirs.", "simulation": "Our own mean-field rate equations, with 15 sites a nm² and nothing fitted to measurements, ran from the clean face for up to 100 cycles. Residues can go on building up for thousands, so even a growth that isn't marked as still changing may later fall, or stop. By-products never return, one with a metal, Si or B but no C or H leaves no faster than its vapour pressure in that functional allows (where it isn't also a reactant, and the calculated solids and 100 Pa of O2 can make it up; RPBE's is often many powers of ten above the others', and can give false etching), and the face keeps its structure. In a cycle, residues stay on top and block the face, and a solid that their chemical potentials favour is only noted. The precursor was also run by itself, on the steps that all its cycles on this face share, and once more with its metal's carbides, nitrides, oxides and phosphides free to grow and one atomic layer of the film within reach. Any carbon of its own can also become graphite, with no barrier, in a third such run, and in no other. In those three its own O, and its N except on a nitride, are crowded as its other fragments are. No other solid has a surface of its own, so the model can miss the growth of an oxide that ends a real window. The cycles ended sooner only where they repeated exactly, or were very slow to integrate. Any others are marked as still changing if their deposit varied by over 5% plus 0.005 atoms a nm² in the last 30, unless they swing. A swing's mean can depend on the time steps. The metal and each calculated compound of the film's two elements can grow, with no barrier to nucleation or to mixing, though a bare metal atom reaches a compound only through its pure solid, and one atomic layer of the earlier film can react in each cycle, or in the whole of a reactant's run by itself. Many windows rest on that depth. Si or B that nothing takes up stays adsorbed, so its dose limits itself by assumption. Bare foreign adatoms that are under 1e-20 a site name no solid, unless the face also holds islands of them, or bare carbon chains.", "crowding": "A fragment's binding weakens as in DFT's layers of it, or of one with the same two or more atoms other than H, and steeply beyond the densest, which a small cell can make too sharp for a large ligand. Any other, and NH3, is raised by the layer's spreading pressure times its van der Waals footprint, and if it's volatile by at most its binding. Any attraction in DFT's layers is left out, unless single atoms gather into islands. A gas with a calculated vapour pressure counts as volatile above 1e-4 Pa, a sharp switch that can itself start or stop the growth. Only this cycle's own layers lend their curves, so another cycle on this face may crowd the same fragment differently. A molecule that may lie on top of the layer takes almost no room, so one that evaporates slowly can pile up past a layer. A metal complex's saddle is raised as its reactants are, and any other by the mean of its two sides. There are no hydrogen bonds between unlike species, so NH3 and H2O are hindered too much. In 5678 of our rev-vdW-DF2 calculations of a fragment or a saddle in a layer of another, made after this rule was chosen, the mean rise was 0.52 eV, and 0.80 eV by this rule, whose mean error was 0.50 eV (77% of the rises' mean size). 40% of those layers were of O, CO, Cl or F, and 75% on pure metals. A full layer can jam, since a step's products need their whole size in it, which can give a false lack of growth. Growth can be very sensitive to those sizes: making one residue 7% smaller cut one cycle's a hundredfold, and giving fragments that differ only in H their own sizes, in place of one, moved some onsets by over 200 K, in several functionals alike. The model also assumes that H crowds only H, that bare metal atoms crowd only each other, that a co-reactant's own O, N, halogen, Si, B, Al or Zn species crowd only each other (but for O beside a halide or oxide precursor), and that all the rest crowd each other. In DFT's layers those groups do crowd each other. The assumption stands in for a real layer's defects and for reactions on top of it, so the groups' amounts can add up to more than a real face holds. One further run has a single group."}, "checks_against_measurements": ["This model missed our pass mark against published processes (70% of each outcome right, and temperatures within 50 K, better than guessing their median and 75% in order). So did an earlier version, whose cases guided its changes. It ran at its own doses, on flat faces, and is fitted to no case, but wasn't built blind to any. Growth counted, self-limited or not, at any temperature that the paper tried, unless one foreign solid stayed favoured. The figures are rev-vdW-DF2's. Its new cases are too few for a pass. Of 6 processes that grew the metal, it grew it in 3, but all of those are just old cases with one more dose. In 6 that grew an oxide or a nitride, it grew no metal, but nothing else either. For 7 precursors, its temperatures of decomposition were a mean 219 K from the published ones (42% of the absolute temperature; +162 K with its sign), or 120 K (23%; +40 K) if their carbon can become graphite, against 85 K for guessing their median. Many of the published ones are only upper bounds, and one is disputed. On the old cases, which are no test of the changes, it grew the metal in 19 of the 24 that did (RPBE in 4, and rev-vdW-DF2 in 2 if every adsorbate crowds every other), and wrongly in 3 of the 11 that didn't. It was off by 78 K (16%; +58 K) in 18 lowest reported temperatures of growth, against 47 K for guessing, and by 267 K (50%; +255 K) in 8 of decomposition, or 126 K (24%; +37 K) with graphite, against 86 K. Temperatures outside 50 to 650 °C count as those ends, and without graphite 9 of the 15 precursors didn't decompose below 650 °C. Most of the processes that grew the metal burn the ligands of Ru, Rh or Ir, and none confirms the model's growth from a chloride, or of a silicide or an aluminide.", "The model also missed our pass mark on published processes for Co, Cu, Ni, Pt, W and four nitrides, with no silicide or aluminide among them. They were listed beforehand, but the model was then changed after runs on closely related cycles, and a few weren't calculated. In rev-vdW-DF2 it grew the metal in 13 of 15 that did (7 if every adsorbate crowds every other, and 4 in RPBE), though two of those were only a Cu precursor's own decomposition. The count stayed at 13 until more of nitrogen's steps were added, which made it 14, but that came after these results had been seen, so the gain is no test. It grew the metal in just 2 of 12 more that had been set aside as poorer tests. It grew a conducting nitride in 2 of 10 that did, and only from 450 °C. Of 28 that gave an oxide, another nitride or nothing, it wrongly grew the conductor in 11 (4 with that crowding), and nothing in 14. With O₂ or O₃ as the only co-reactant, all 12 processes of Co, Cu, Ni and W really gave oxides, but it gave the metal in 7. It was off by a mean 122 K (23% of the absolute temperature; +89 K with its sign) in 11 lowest reported temperatures of growth, most of all on the nitrides, against 79 K for guessing their median. In 11 temperatures of decomposition, many only bounds and none on Cu or Ni, it was off by 264 K (51%; +264 K), or 135 K (26%; +84 K) with graphite, against 66 K. Those figures count as 650 °C the 2 that didn't grow below that, and the 7 that didn't decompose (1 with graphite).", "Against the tabulated enthalpies of 26 whole reactions of 12 precursors (halides, carbonyls and RuO₄), for each molecule of precursor, the mean absolute error was 1.57 eV (47% of the mean size) in rev-vdW-DF2, 1.59 (47%) in r²SCAN+rVV10, 1.94 (57%) in optB88-vdW and 1.76 (52%) in RPBE. Every one was too far uphill in every method, so the methods' spread doesn't show this error. VASP repeated three of them in all but RPBE, and was a further 0.05 to 0.36 eV uphill (2% to 13% of the error). In rev-vdW-DF2, 93 differences between them of over 0.3 eV (5.1 on average) were 15% off, and 95% had the right sign. So rev-vdW-DF2 missed our pass mark (0.5 eV and 15%). For 3 that burn two precursors' ligands, the mean absolute error was 5.53 eV (8.9% of the mean size) in rev-vdW-DF2, 4.46 (7.1%) in r²SCAN+rVV10, 5.67 (9.1%) in optB88-vdW and 4.88 (7.8%) in RPBE. So rev-vdW-DF2 missed our pass mark (the same).", "Against 15 barriers of small molecules on Ru, Rh, Ir and NiAl, derived from measurements (three are those of functionals that match molecular beams, one of them RPBE), the mean absolute error was 0.41 eV (46% of the mean size) in rev-vdW-DF2, 0.50 (55%) in r²SCAN+rVV10, 0.35 (39%) in optB88-vdW and 0.16 (18%) in RPBE. On average rev-vdW-DF2 put the 7 from the gas 0.56 eV (77%) too low, the 5 splittings on the surface 0.29 eV (31%) too low and the 3 recombinations 0.28 eV (22%) too high. In rev-vdW-DF2, 29 differences between them of over 0.2 eV (0.87 on average) were 58% off, and 86% had the right sign. So rev-vdW-DF2 missed our pass mark (0.2 eV and 25%, with differences under 50% off and 85% right in sign). RPBE met it. Trends between faces are barely tested. No measured case had a halogen, a precursor or a large ligand, or was on Mo or a silicide.", "Against 9 binding energies of H, O and small molecules on Ru, Rh and Ir, derived from measurements, the mean absolute error was 0.33 eV (29% of the mean size) in rev-vdW-DF2, 0.49 (43%) in r²SCAN+rVV10, 0.33 (29%) in optB88-vdW and 0.29 (25%) in RPBE. In rev-vdW-DF2, all of them were too strong. RPBE's error is mostly that of NH₃ and two alkanes, which it binds too weakly or not at all. In rev-vdW-DF2, 7 differences between them of over 0.2 eV (0.61 on average) were 25% off, and 100% had the right sign. So rev-vdW-DF2 missed our pass mark (0.2 eV and 25%, with differences under 50% off and 85% right in sign). Trends between faces are barely tested. No measured case had a halogen, a precursor or a large ligand, or was on Mo or a compound."], "this_network": {"fragments": 60, "steps": {"with a saddle": 80, "with no saddle on their lowest proposed path": 5, "with an estimated top": 2, "dropped, since a fragment of theirs falls apart by itself": 1}, "layers": 20}, "how_steps_are_given": "Each functional's list is the reaction energy and the barrier (electronic, in eV), and log10 of the rate constant per second at 200, 300 and 400 °C. All are for the bare face, and count from reactants that lie apart, so crowding changes them. A rate is the constant times each reactant's coverage, and a landing's is for one site at its dose's pressure. The bonds and the prefactor are rev-vdW-DF2's, and the prefactor goes with the electronic barrier at 300 °C. The lists of fastest steps rank only scissions, chosen transfers and desorption, and not additions or most other reverse steps, which may be faster.", "cycle": {"simulation": "rev-vdW-DF2's at 400 °C", "outcome": "no growth of CoSi2, with solid Si3N4 favoured", "route": "A closed route for one unit of film, which doesn't run at any useful rate. It's pieced together from the commonest steps in any of that simulation's cycles, with a preference for taking up a co-reactant and for ordinary by-products.", "net": {"reaction": "Co(CO)3(NO)(g) + 2/3 Si3H8(g) → CoSi2(s) + 3 CO(g) + 8/3 H2(g) + NO(g)", "electronic energy, and free energy at 200, 300 and 400 °C with each gas at 1 bar, in eV": {"rev-vdW-DF2": [1.96, -1.18, -1.77, -2.36], "r²SCAN+rVV10": [1.87, -1.28, -1.87, -2.45], "optB88-vdW": [2.16, -0.99, -1.58, -2.16], "RPBE": [2.13, -1.01, -1.6, -2.19]}, "agreement": "The functionals agree on the sign at 300 °C, where they differ by up to 0.29 eV, or 17% of its mean size.", "by_other_methods": {"about": "Enthalpy at 298 K, partly from measurement. The gases and the solid's free atoms are in each method, in Gaussians, with rev-vdW-DF2's vibrations. The atoms condense by their elements' measured enthalpies of sublimation (CRC Handbook, 2000), and a compound forms from its elements in rev-vdW-DF2. It has no spin–orbit coupling, whose lowering of a heavy atom would put deposition further downhill. No rate or simulation uses it. Against the tabulated enthalpies of 12 reductions of gaseous halides and oxides by H₂, the mean absolute error was 0.46 eV (20% of the mean size) in ωB97M-V, 0.55 (23%) in ωB97M(2) and 0.35 (15%) in CCSD(T). So ωB97M-V missed our pass mark (0.5 eV and 15%). On the 26 reactions by which the slabs' methods were checked, the mean absolute error was 0.72 eV (21% of the mean size) in ωB97M-V, 0.85 (25%) in ωB97M(2) and 0.32 (9.4%) in CCSD(T). On the 3 that burn ligands, the mean absolute error was 1.68 eV (2.7% of the mean size) in ωB97M-V, 1.68 (2.7%) in ωB97M(2) and 0.32 (2.1%) in CCSD(T) (on the 1 that gave a value). No scored case had Rh or Ir. The double hybrid ωB97M(2) can break down on Ni and Co complexes: it gives 4.0 eV for Ni(CO)4 → Ni + 4 CO, over twice CCSD(T)'s 1.9. No scored case had Co.", "enthalpy_at_25_°C_eV": {"ωB97M-V": -1.43, "ωB97M(2)": 2.27}}}, "doses": [{"dose": "Co(CO)3(NO)", "sum": "Co(CO)3(NO)(g) + 2 Si* → CoSi2(s) + 3 CO(g) + NO(g)", "steps": [{"step": "Co(CO)3(NO)(g) → Co(CO)3(NO)*", "rev-vdW-DF2": [-2.38, 0.0, 3.8, 3.7, 3.7], "r²SCAN+rVV10": [-2.78, 0.0, 3.8, 3.7, 3.7], "optB88-vdW": [-2.38, 0.0, 3.8, 3.7, 3.7], "RPBE": [-0.88, 0.0, 3.8, 3.7, 3.7]}, {"step": "Co(CO)3(NO)* → Co(CO)3* + NO*", "rev-vdW-DF2": [-0.41, 0.0, 12.5, 12.5, 12.5], "r²SCAN+rVV10": [-0.42, 0.04, 12.1, 12.1, 12.2], "optB88-vdW": [-0.39, 0.0, 12.7, 12.6, 12.6], "RPBE": [-0.86, 0.0, 13.0, 13.1, 13.0], "bonds_at_the_saddle": "Co–O 2.60 Å", "log10_prefactor": 12.5}, {"step": "Co(CO)3* → Co(CO)2* + CO*", "rev-vdW-DF2": [-0.3, 0.31, 9.8, 10.4, 10.8], "r²SCAN+rVV10": [-0.3, 0.44, 8.4, 9.2, 9.7], "optB88-vdW": [-0.36, 0.28, 10.1, 10.6, 10.9], "RPBE": [-0.39, 0.3, 9.9, 10.4, 10.8], "bonds_at_the_saddle": "Co–C 2.16 Å", "log10_prefactor": 13.1}, {"step": "Co(CO)2* → Co(CO)* + CO*", "note": "Its lowest proposed path had no saddle. Any further barrier is the height of a pose on that path over the lowest one.", "rev-vdW-DF2": [-1.37, 0.12, 12.2, 12.5, 12.7], "r²SCAN+rVV10": [-1.51, 0.19, 11.4, 11.8, 12.1], "optB88-vdW": [-1.23, 0.22, 11.1, 11.6, 11.9], "RPBE": [-1.32, 0.22, 11.1, 11.6, 12.0], "log10_prefactor": 13.5}, {"step": "Co(CO)* → Co* + CO*", "rev-vdW-DF2": [-0.18, 6.8, 7.8, 8.5], "r²SCAN+rVV10": [-0.1, 0.66, 5.8, 7.0, 7.8], "optB88-vdW": [-0.23, 0.59, 6.5, 7.6, 8.3], "RPBE": [-0.23, 0.62, 6.2, 7.3, 8.1], "bonds_at_the_saddle": "Co–C 2.11 Å", "log10_prefactor": 12.7}, {"step": "CO* → CO(g)", "times": "3", "rev-vdW-DF2": [1.72, 1.72, -1.8, 1.2, 3.3], "r²SCAN+rVV10": [1.85, 1.85, -3.2, 0.1, 2.4], "optB88-vdW": [1.71, 1.71, -1.7, 1.3, 3.4], "RPBE": [1.39, 1.39, 1.7, 4.1, 5.8], "log10_prefactor": 16.3}, {"step": "NO* → NO(g)", "rev-vdW-DF2": [2.17, 2.17, -6.2, -2.4, 0.3], "r²SCAN+rVV10": [2.12, 2.12, -5.7, -2.0, 0.6], "optB88-vdW": [2.15, 2.15, -6.0, -2.2, 0.4], "RPBE": [1.78, 1.78, -2.1, 1.0, 3.2], "log10_prefactor": 16.7}, {"step": "Co* → Co(s)", "reaction_energy_eV": {"rev-vdW-DF2": 1.18, "r²SCAN+rVV10": 1.08, "optB88-vdW": 1.07, "RPBE": 1.26}}, {"step": "1/2 Co(s) + Si* → 1/2 CoSi2(s)", "times": "2", "reaction_energy_eV": {"rev-vdW-DF2": -0.68, "r²SCAN+rVV10": -0.55, "optB88-vdW": -0.61}}]}, {"dose": "Si3H8", "sum": "2/3 Si3H8(g) → 8/3 H2(g) + 2 Si*", "steps": [{"step": "Si3H8(g) → SiH3SiHSiH2* + 2 H*", "times": "2/3", "note": "No minimum was found for Si3H8*, whose pieces stand for it.", "rev-vdW-DF2": [-2.39, 0.0, 4.9, 4.9, 4.8], "r²SCAN+rVV10": [-2.98, 0.0, 4.9, 4.9, 4.8], "optB88-vdW": [-2.16, 0.0, 4.9, 4.9, 4.8], "RPBE": [-1.23, 0.0, 4.9, 4.9, 4.8]}, {"step": "SiH3SiHSiH2* → SiH2SiH* + SiH3*", "times": "2/3", "rev-vdW-DF2": [-0.97, 0.06, 11.6, 11.7, 11.7], "r²SCAN+rVV10": [-1.22, 0.1, 11.2, 11.3, 11.4], "optB88-vdW": [-0.86, 0.07, 11.6, 11.7, 11.7], "RPBE": [-0.83, 0.11, 11.1, 11.3, 11.4], "bonds_at_the_saddle": "Si–Si 2.40 Å", "log10_prefactor": 12.2}, {"step": "SiH2SiH* → SiH2* + SiH*", "times": "2/3", "note": "Its lowest proposed path had no saddle. Any further barrier is the height of a pose on that path over the lowest one.", "rev-vdW-DF2": [0.08, 5.2, 6.6, 7.6], "r²SCAN+rVV10": [-0.08, 0.86, 4.1, 5.7, 6.9], "optB88-vdW": [0.24, 0.7, 5.8, 7.1, 8.0], "RPBE": [-0.01, 0.72, 5.6, 7.0, 7.9], "log10_prefactor": 13.3}, {"step": "SiH3* → SiH2* + H*", "times": "2/3", "rev-vdW-DF2": [0.03, 0.17, 11.9, 12.2, 12.4], "r²SCAN+rVV10": [-0.13, 0.16, 12.1, 12.3, 12.5], "optB88-vdW": [0.15, 0.2, 11.6, 11.9, 12.2], "RPBE": [0.06, 0.19, 11.7, 12.0, 12.3], "bonds_at_the_saddle": "Si–H 2.33 Å", "log10_prefactor": 13.7}, {"step": "SiH2* → SiH* + H*", "times": "4/3", "rev-vdW-DF2": [-0.36, 0.02, 12.9, 12.9, 12.9], "r²SCAN+rVV10": [-0.53, 0.0, 13.0, 13.1, 13.1], "optB88-vdW": [-0.28, 0.09, 12.2, 12.3, 12.4], "RPBE": [-0.4, 0.0, 13.0, 13.1, 13.1], "bonds_at_the_saddle": "Si–H 2.02 Å", "log10_prefactor": 13.1}, {"step": "SiH* → Si* + H*", "times": "2", "rev-vdW-DF2": [0.36, 0.63, 7.0, 8.1, 8.9], "r²SCAN+rVV10": [0.41, 0.77, 5.5, 6.9, 7.9], "optB88-vdW": [0.27, 7.8, 8.8, 9.5], "RPBE": [0.41, 0.68, 6.4, 7.7, 8.5], "bonds_at_the_saddle": "Si–H 2.20 Å", "log10_prefactor": 13.7}, {"step": "2 H* → H2*", "times": "8/3", "rev-vdW-DF2": [0.13, 0.34, 10.7, 11.4, 11.8], "r²SCAN+rVV10": [0.29, 0.49, 9.2, 10.1, 10.7], "optB88-vdW": [0.09, 0.34, 10.7, 11.4, 11.8], "RPBE": [0.07, 0.31, 11.1, 11.7, 12.1], "bonds_at_the_saddle": "H–H 1.38 Å", "log10_prefactor": 14.4}, {"step": "H2* → H2(g)", "times": "8/3", "rev-vdW-DF2": [0.39, 0.39, 11.3, 11.8, 12.2], "r²SCAN+rVV10": [0.52, 0.52, 9.9, 10.7, 11.2], "optB88-vdW": [0.36, 0.36, 11.6, 12.1, 12.4], "RPBE": [0.22, 0.22, 13.0, 13.1, 13.1], "log10_prefactor": 15.3}]}]}, "competing_reactions": {"fastest_steps_of_each_reactant_and_ligand": {"Co(CO)3(NO)*": [{"step": "Co(CO)3(NO)* → Co(CO)3* + NO*", "values": "as above"}, {"step": "Co(CO)3(NO)* → Co(CO)2(NO)* + CO*", "rev-vdW-DF2": [-0.66, 7.1, 8.2, 8.9], "r²SCAN+rVV10": [-0.7, 0.54, 7.4, 8.4, 9.1], "optB88-vdW": [-0.73, 0.55, 7.3, 8.3, 9.0], "RPBE": [-0.7, 0.67, 6.0, 7.3, 8.2], "bonds_at_the_saddle": "Co–C 2.63 Å", "log10_prefactor": 13.1}, {"step": "Co(CO)3(NO)* → Co(CO)3(NO)(g)", "rev-vdW-DF2": [2.38, 2.38, -6.1, -1.7, 1.3], "r²SCAN+rVV10": [2.78, 2.78, -10.4, -5.3, -1.7], "optB88-vdW": [2.38, 2.38, -6.0, -1.7, 1.3], "RPBE": [0.88, 0.88, 9.9, 11.5, 12.5], "log10_prefactor": 19.2}], "CO*": [{"step": "CO* → CO(g)", "values": "as above"}, {"step": "CO* → C* + O*", "rev-vdW-DF2": [-0.12, 2.06, -9.5, -5.8, -3.2], "r²SCAN+rVV10": [-0.36, 2.14, -10.3, -6.5, -3.8], "optB88-vdW": [-0.15, 2.07, -9.5, -5.8, -3.2], "RPBE": [0.16, 2.39, -13.0, -8.6, -5.6], "bonds_at_the_saddle": "C–O 1.78 Å", "log10_prefactor": 12.4}], "NO*": [{"step": "NO* → N* + O*", "rev-vdW-DF2": [-2.87, 0.26, 9.7, 10.0, 10.3], "r²SCAN+rVV10": [-3.23, 0.23, 10.0, 10.3, 10.6], "optB88-vdW": [-3.03, 0.07, 11.6, 11.7, 11.7], "RPBE": [-2.36, 0.64, 5.6, 6.7, 7.5], "bonds_at_the_saddle": "N–O 1.80 Å", "log10_prefactor": 12.3}, {"step": "NO* → NO(g)", "values": "as above"}]}, "the_precursor_alone": {"about": "One dose and purge of the precursor on the clean face at 400 °C, in rev-vdW-DF2's simulation.", "gases_given_off_less_taken_up_per_nm2": {"CO(g)": 22, "Co(CO)3(NO)(g)": -7.4, "N2(g)": 0.1}, "left_on_each_nm2": {"O*": 7.4, "N*": 7.2, "Co*": 4.5, "Si*": 2.0}, "one_of_its_routes": "Co(CO)3(NO)(g) → Co* + 3 CO(g) + N* + O*", "steps": [{"step": "Co(CO)3(NO)(g) → Co(CO)3(NO)*", "values": "as above"}, {"step": "Co(CO)3(NO)* → Co(CO)3* + NO*", "values": "as above"}, {"step": "Co(CO)3* → Co(CO)2* + CO*", "values": "as above"}, {"step": "Co(CO)2* → Co(CO)* + CO*", "values": "as above"}, {"step": "Co(CO)* → Co* + CO*", "values": "as above"}, {"step": "NO* → N* + O*", "values": "as above"}, {"step": "CO* → CO(g)", "times": "3", "values": "as above"}]}, "by_thermodynamics": {"about": "Each reactant's most favourable overall reaction by itself or with the film, whatever its rate, among the calculated solids and this network's gases, by rev-vdW-DF2's free energy at 300 °C.", "Co(CO)3(NO)": {"reaction": "27/4 CoSi2(s) + Co(CO)3(NO)(g) → 1/4 Si3N4(s) + 31/4 CoSi(s) + 2 SiO2(s) + 3 SiC(s)", "electronic energy, and free energy at 200, 300 and 400 °C with each gas at 1 bar, in eV": {"rev-vdW-DF2": [-16.1, -14.15, -13.77, -13.37], "r²SCAN+rVV10": [-17.57, -15.63, -15.24, -14.85], "optB88-vdW": [-16.54, -14.6, -14.22, -13.82], "RPBE": [-12.98, -11.04, -10.65, -10.26]}, "agreement": "The functionals agree on the sign at 300 °C, where they differ by up to 4.59 eV, or 34% of its mean size."}, "Si3H8": {"reaction": "Si3H8(g) → 3 Si(s) + 4 H2(g)", "electronic energy, and free energy at 200, 300 and 400 °C with each gas at 1 bar, in eV": {"rev-vdW-DF2": [-0.87, -2.29, -2.55, -2.82], "r²SCAN+rVV10": [-0.72, -2.15, -2.41, -2.68], "optB88-vdW": [-0.78, -2.2, -2.47, -2.74], "RPBE": [-0.21, -1.63, -1.89, -2.16]}, "agreement": "The functionals agree on the sign at 300 °C, where they differ by up to 0.66 eV, or 28% of its mean size."}}, "decomposition_in_the_gas": {"method": "Single points in Gaussian bases in our DFT code, on PBE0-D3(BJ) structures, for the single steps that a search with the learned potential OrbMol-v2 found likeliest. Saddles have transition-state theory's rates, and bonds that break without one a ceiling, from rejoining at every collision. The rates are for 10 Pa of the vapour in 100 Pa of N2, and are forward ones alone, so less is lost where the products rejoin. Surfaces, chains and routes of several steps aren't counted, and can be far faster. Against 5 measured rates of silanes' and aluminium alkyls' eliminations at high pressure, the rates were off by a mean factor of 18.1 in ωB97M-V, 19.8 in PBE0-D3(BJ) and 86.0 in r²SCAN-D4. As free-energy barriers, in ωB97M-V, 8 differences between them of over 0.2 eV (0.68 on average) were 29% off, and 100% had the right sign. So ωB97M-V missed our pass mark (tenfold, with differences under 50% off and 85% right in sign). No transition metal's rate was checked, nor the slowing at low pressure. These rates aren't in the simulation.", "Co(CO)3(NO)": {"fastest_at_400_°C": "Co(CO)3(NO) → Co(CO)2(NO) + CO", "doubts": ["Some of these results are doubtful; see the notes after them."], "log10 of a ceiling on the calculated channels' forward rate per second at 200, 300 and 400 °C": {"ωB97M-V": [3.1, 4.5, 5.4], "PBE0-D3(BJ)": [1.3, 3.2, 4.4], "r²SCAN-D4": [-2.5, 0.6, 2.5], "ωB97M(2)": [-10.8, -5.6, -2.1]}, "notes_on_the_results": {"doubts": ["The energy of Co(CO)3(NO) → Co(CO)2(NO) + CO by ωB97M(2) lies 78 kJ/mol outside the other functionals' 125 to 198 (all electronic). Either side may be wrong.", "CCSD(T)'s energy of Co(CO)3(NO) → Co(CO)2(NO) + CO isn't given, as its restricted orbitals can't hold opposed spins."]}}, "Si3H8": {"fastest_at_400_°C": "Si3H8 → SiH3SiH + SiH4", "log10 of a ceiling on the calculated channels' forward rate per second at 200, 300 and 400 °C": {"ωB97M-V": [-6.4, -2.3, 0.6], "PBE0-D3(BJ)": [-8.8, -4.2, -1.2], "r²SCAN-D4": [-8.9, -4.2, -1.1], "ωB97M(2)": [-6.9, -2.7, 0.2], "CCSD(T)": [-7.0, -2.7, 0.2]}}}}, "simulated_growth": {"about": "Simulated every 25 °C. Growth is the metal's atoms a nm² in the last cycle, and counts from 0.15. It's unlimited, as in chemical vapour deposition, if it's over 30 or if a dose of the precursor by itself still deposits over a quarter as much after 200 to 1,900 s of it, on the shared steps, which lack any traps or routes that this cycle's add. That deposit may then still be changing, by tenfold or more. What one reactant deposits otherwise is named at about that share, and etching is a net loss of the metal. Such rates assume an endless supply of gas. Self-limited growth needn't be saturated, since the cycle may clear the residues that stop a reactant by itself. A window is where growth is self-limited, the metal's share of the deposit is within 9 at.% of the film's, the precursor doesn't go on depositing with its residues, and no foreign solid is named. One is named only if it's favoured at the end of every dose (in unlimited growth, of the precursor's), among the elements and the incomplete set of compounds, nearly all binary, that were calculated. The face also has to hold over one atom a nm² of each of its foreign elements, even if only in whole ligands, so a solid may be favoured within a window too. Of several, the one that gains most for each of its atoms is named, though another may be more stable. All four functionals put every checked deposition from a halide, a carbonyl or RuO4 too far uphill, by about half of its enthalpy's mean size, so a lack of growth, or etching, may be false even where they agree.", "doubt": "The precursor's carbon has no sink in the model's main runs, so any that stays shuts the face, and limits the growth by assumption. A lack of deposition by the precursor alone, or a window's upper end, is therefore no sign that it's stable. In the other limit, if its carbon can also become graphite with no barrier, which may be too easy, the precursor alone still stops up to 650 °C in rev-vdW-DF2. Other residues, or fragments that don't reach bare C, can still shut the face, so that is no sign of stability either. Near or below the simulated amounts of N* and O*, DFT's layers rebuild the face or react, so their saturation is unsure, and a real face may go on reacting.", "rev-vdW-DF2": {"outcomes": {"50 to 400 °C": "no growth of CoSi2, with solid Si3N4 favoured", "425 to 650 °C": "no growth of CoSi2, with solid SiO2 favoured"}, "°C": [100, 150, 200, 250, 300, 350, 400], "Co in a cycle": [0.0051, 0, 0, 0, 0, 0.02, 0.013], "Si in a cycle": [0.01, 0, 0, 0, 0, 0.039, 0.027], "Co from the precursor alone, with no sink for its carbon": [0, 0, 0, 0, 0, 0.0084, 0.02], "Co from the precursor alone, if its residues can form solids, and its carbon graphite, with no barrier": [0, 0, 0, 0, 0, 0.0084, 0.02], "still_changing_in_the_last_cycle": "100 and 350 to 450 °C", "earlier_cycles_that_did_grow_where_the_last_doesn't,_if_ten_or_more": {"400 °C": 20}, "C left in broken ligands by its first dose": [0, 0, 0, 0, 0, 0, 0], "at_400_°C_where_the_cycles_give_no_growth": {"left_on_each_nm2": {"O*": 16, "Si*": 15, "N*": 1.2}, "most_limiting_step": "The face is still slowly filling with O, of which the doses remove less than they bring."}}, "r²SCAN+rVV10": {"outcomes": {"50 to 525 °C": "no growth of CoSi2, with solid Si3N4 favoured", "550 to 650 °C": "no growth of CoSi2, with solid SiO2 favoured"}, "°C": [100, 150, 200, 250, 300, 350, 400], "Co in a cycle": [0, 0, 0, 0, 0, 0, 0], "Si in a cycle": [0, 0, 0, 0, 0, 0, 0.0068], "Co from the precursor alone, with no sink for its carbon": [0, 0, 0, 0, 0, 0, 0], "Co from the precursor alone, if its residues can form solids, and its carbon graphite, with no barrier": [0, 0, 0, 0, 0, 0, 0], "still_changing_in_the_last_cycle": "75 and 475 to 600 °C", "C left in broken ligands by its first dose": [0, 0, 0, 0, 0, 0, 0], "at_400_°C_where_the_cycles_give_no_growth": {"left_on_each_nm2": {"Si*": 15, "O*": 8.6, "N*": 7.9}, "most_limiting_step": "The face is still slowly filling with O, of which the doses remove less than they bring."}}, "optB88-vdW": {"outcomes": {"50 to 425 °C": "no growth of CoSi2, with solid Si3N4 favoured", "450 to 650 °C": "no growth of CoSi2, with solid SiO2 favoured"}, "°C": [100, 150, 200, 250, 300, 350, 400], "Co in a cycle": [0, 0, 0, 0, 0, 0.0089, 0.024], "Si in a cycle": [0, 0, 0, 0, 0, 0.018, 0.047], "Co from the precursor alone, with no sink for its carbon": [0, 0, 0, 0, 0, 0, 0.027], "Co from the precursor alone, if its residues can form solids, and its carbon graphite, with no barrier": [0, 0, 0, 0, 0, 0, 0.027], "still_changing_in_the_last_cycle": "375 to 475 °C", "C left in broken ligands by its first dose": [0, 0, 0, 0, 0, 0, 0], "at_400_°C_where_the_cycles_give_no_growth": {"left_on_each_nm2": {"Si*": 15, "O*": 14, "N*": 2.9}, "most_limiting_step": "The face is still slowly filling with O, of which the doses remove less than they bring."}}, "RPBE": {"outcomes": {"50 to 375 °C": "no growth of CoSi2, with solid Si3N4 favoured", "400 to 650 °C": "no growth of CoSi2, with solid SiO2 favoured"}, "°C": [100, 150, 200, 250, 300, 350, 400], "Co in a cycle": [0, 0, 0, 0, 0.018, 0.098, 0.11], "Si in a cycle": [0.0092, 0, 0, 0, 0.037, 0.2, 0.22], "Co from the precursor alone, with no sink for its carbon": [0, 0, 0, 0, 0, 0.048, 0.03], "Co from the precursor alone, if its residues can form solids, and its carbon graphite, with no barrier": [0, 0, 0, 0, 0, 0.048, 0.03], "still_changing_in_the_last_cycle": "100 to 125 and 375 to 650 °C", "earlier_cycles_that_did_grow_where_the_last_doesn't,_if_ten_or_more": {"375 °C": 14, "400 °C": 39}, "C left in broken ligands by its first dose": [0, 0, 0, 0, 0, 0, 0], "at_400_°C_where_the_cycles_give_no_growth": {"left_on_each_nm2": {"Si*": 15, "O*": 9.3, "N*": 0.9, "Co*": 0.21}, "most_limiting_step": "Co(CO)3(NO)* → Co(CO)3* + NO*, in the dose and purge of Co(CO)3(NO). Its barrier on the bare face is 0.00 eV. Made ten times faster both ways, it raises the growth a few cycles later from 0.11 to 0.18, the most of 19 tried that pile up no residue. Over the last 20 of 200 more cycles the mean growth is 0.041 with that haste, and 0.026 without."}}, "rev-vdW-DF2, if every adsorbate crowds every other": {"50 °C": "no growth of CoSi2, with solid C favoured", "75 to 400 °C": "no growth of CoSi2, with solid Si3N4 favoured", "425 to 650 °C": "no growth of CoSi2, with solid SiO2 favoured"}}, "one_simulated_cycle": {"about": "Cycle 100 of rev-vdW-DF2's simulation at 400 °C, on each nm². Only the largest amounts are given.", "doses": [{"dose": "Co(CO)3(NO)", "gases_given_off_less_taken_up": {"CO(g)": 0.04, "Co(CO)3(NO)(g)": -0.013}, "left_after_its_purge": {"O*": 16, "Si*": 15, "N*": 1.2}, "change_in_solids": {}}, {"dose": "Si3H8", "gases_given_off_less_taken_up": {"H2(g)": 0.036, "Si3H8(g)": -0.0089, "N2(g)": 0.0076}, "left_after_its_purge": {"O*": 16, "Si*": 15, "N*": 1.2}, "change_in_solids": {}}], "atoms_still_piling_up_in_each_cycle": {"O": 0.013}}, "simulated_window_up_to_400_°C": {"rev-vdW-DF2": "none", "r²SCAN+rVV10": "none", "optB88-vdW": "none", "RPBE": "none", "agreement": "No functional has one.", "rev-vdW-DF2, if every adsorbate crowds every other": "none"}}